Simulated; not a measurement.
{"material": "amorphous TeO₂", "defect": "interstitial Na", "method": "These results are calculated by density functional theory, in the hybrid HSE06 unless a key names another functional. The film is modelled by 6 periodic cells, with no surface, which were chosen from 8 for a low energy and a wide gap. First the learned potential PET-MAD-S 1.6 quenched them from the melt at about 50 K/ps, with springs to keep hot anions from pairing. r²SCAN then aged each by keeping whichever of over 100 local disturbances lowered it, and r²SCAN+rVV10 relaxed it to zero stress. Plain r²SCAN then relaxed its atoms once more. Each site is a random hollow of a cell. The film only relaxes about the defect, and isn't melted or annealed with it, so an impurity that was there during growth may be bonded otherwise. The search can move the defect by a bond or more, and to another place at each charge. Our plane-wave PAW DFT code relaxed each charge at fixed volume and spin, first in r²SCAN (500 eV) from distorted starts and from the neighbouring charges' structures, and then in HSE06 (450 eV) from the best of those, at Γ. Spin–orbit coupling and zero-point motion are left out. Charged cells have Kumagai and Oba's correction, and vertical levels that of Gake et al., both in our own code, with the film's dielectric constants from perturbation theory in r²SCAN, at Γ in one to three of its cells.", "known_error": "In our tests, mostly on vacancies, H and main-group guests in oxides and nitrides, a site's thermodynamic level in HSE06 moved by 0.05 eV in VASP at the same structures (root mean square), by 0.2 in a cell four times as large, and by 0.2 with 60% more starts, which moved a mean of six sites by 0.1. Most hardly moved, and a few by 1 eV or more. Those starts moved HSE06's vertical levels by 0.4 eV, and formation energies in both HSE06 and r²SCAN by 0.2, apart from two sites in Si₃N₄. Where we compared them, HSE06's gaps of such cells lay from about 1.5 eV under measured ones (SiO₂ and AlN) to about 1 over (Nb₂O₅), so whether a level near an edge is in a real film's gap isn't settled.", "check_against_measurements": "In HSE06, eleven vertical levels in amorphous oxides were 0.9 eV from measured absorption, photoemission and detrapping energies (root mean square), which misses our bar of 0.6, though an absorption also has the attraction that these leave out. The error in a change was 1.2 eV, against 2.1 for predicting none. HSE06's thermodynamic levels in two silicate glasses failed against redox potentials in melts: under 80% of pairs were in order, and changes were worse than predicting none. A melt compensates each charge and these cells don't, and the errors follow the defect's charge, by about 1 eV for each unit.", "definitions": "A level is the Fermi level at which two relaxed charges are equal in energy, whatever barrier lies between them. A vertical level keeps the atoms of its first charge, and has no attraction between electron and hole. Each method's edges are its own highest filled and lowest empty levels of the same cell with nothing added. They can be tail states, and they and the film's own traps can lie on the miscoordinated atoms that a fast quench leaves. U is the level at which a charge gains an electron less that at which it loses one. It is given only at sites where every carrier is on or beside the defect, and the spin on the Na changes in both steps with no bond between anions made or broken, so its mean needn't be the difference of the mean levels. A carrier counts as spread if under about half of it lies in a sphere of 15 atoms' volume. So small a cell can't hold a shallow, hydrogen-like state. A state with no unpaired electron is spin-restricted. Each method has its own state of each charge, which is the lowest that it found, except that one with a spread carrier has to be 0.7 eV lower to count, and one with a carrier trapped elsewhere 0.5 eV. Charges that weren't tried can be lower, as the film itself can trap further carriers. A bond is any contact within 0.45 Å of the covalent radii's sum that no third atom bridges at over 80°. Formation energies have the Fermi level at the method's own valence edge, and exchange atoms with bcc Na. They leave out what the glass itself gained, where undoing the defect shows a gain. If the Na held all the change, its formal valence would be the charge. An atom's spin or share is that in its Voronoi cell.", "charges_tried": ["+1", "0"], "site": "3 of 6", "place_angstrom": [8.43, 5.49, 9.49], "the_host_cells_atoms_by_number_of_bonds_in_r2scan": {"O": {"1": 4, "2": 59, "3": 5}, "Te": {"3": 6, "4": 21, "5": 7}}, "structure_before_relaxing_made_from_the_r2scan_host": {"lattice_angstrom": [[11.689, 0.413, 0.108], [0.408, 12.159, -0.186], [0.103, -0.189, 11.283]], "positions_angstrom": {"O1": [3.26, 4.94, 6.33], "O2": [4.18, 8.96, 10.59], "O3": [10.74, 4.18, 10.02], "O4": [5.55, 7.62, 1.23], "O5": [5.64, 3.93, 7.05], "O6": [0.35, 11.66, 9.03], "O7": [6.47, 4.13, 11.32], "O8": [8.82, 3.0, 3.57], "O9": [9.01, 12.42, 3.95], "O10": [1.46, 7.11, 0.15], "O11": [7.77, 5.45, 6.95], "O12": [10.88, 8.06, 4.29], "O13": [7.81, 9.71, 9.44], "O14": [1.95, 4.43, 10.61], "O15": [10.85, 7.01, 6.99], "O16": [8.89, 3.19, 0.95], "O17": [8.99, 0.51, 8.38], "O18": [0.44, 1.87, 5.2], "O19": [8.43, 5.95, 0.67], "O20": [6.99, 1.53, 10.5], "O21": [9.34, 10.75, 6.12], "O22": [8.94, 6.04, 4.64], "O23": [3.32, 7.07, 8.17], "O24": [5.22, 1.36, 7.02], "O25": [9.99, 0.0, 0.33], "O26": [1.69, 9.09, 3.88], "O27": [10.62, 7.76, 0.66], "O28": [4.15, 11.23, 5.41], "O29": [8.18, 9.56, 4.22], "O30": [6.61, 2.47, 1.99], "O31": [1.73, 1.72, 9.94], "O32": [3.09, 8.32, 1.69], "O33": [6.19, 5.41, 9.15], "O34": [1.6, 1.04, 2.68], "O35": [4.72, 3.92, 3.41], "O36": [8.31, 3.49, 9.14], "O37": [-0.43, -0.4, 6.59], "O38": [5.25, 12.32, 0.53], "O39": [4.53, 6.67, 3.9], "O40": [9.64, 10.31, 2.04], "O41": [8.12, 8.68, 0.53], "O42": [9.12, 7.38, 9.28], "O43": [6.41, 10.2, 6.38], "O44": [9.87, 3.98, 5.93], "O45": [3.16, 2.78, 8.02], "O46": [11.67, 6.57, 9.51], "O47": [6.04, 2.11, 4.54], "O48": [1.32, 6.47, 2.78], "O49": [2.12, 3.72, 2.27], "O50": [3.59, 11.19, 2.5], "O51": [4.33, 10.13, 8.07], "O52": [3.75, 5.55, 1.47], "O53": [4.48, 1.19, 9.74], "O54": [6.17, 12.07, 3.06], "O55": [6.7, 7.77, 7.94], "O56": [3.46, 1.34, 4.48], "O57": [1.02, 9.96, -0.29], "O58": [2.28, 9.59, 6.5], "O59": [5.37, 9.34, 3.53], "O60": [10.89, 2.61, 7.91], "O61": [13.44, 7.4, 5.84], "O62": [10.43, 5.86, 2.52], "O63": [10.73, 1.4, 2.59], "O64": [6.58, 7.69, 5.28], "O65": [7.82, 2.35, 6.4], "O66": [0.48, 2.58, 0.81], "O67": [7.73, 11.53, 0.38], "O68": [3.0, 11.38, 9.91], "Te69": [7.51, 4.32, 1.57], "Te70": [2.09, 5.96, 7.38], "Te71": [4.98, 1.97, 2.93], "Te72": [4.38, 9.57, 6.23], "Te73": [6.7, 0.92, 5.91], "Te74": [9.26, 10.42, 0.15], "Te75": [0.16, 5.71, -0.1], "Te76": [0.6, 11.78, -0.38], "Te77": [10.84, 6.19, 4.36], "Te78": [8.11, 4.29, 5.34], "Te79": [9.74, 10.68, 4.1], "Te80": [10.57, 11.31, 7.82], "Te81": [9.13, 7.36, 1.74], "Te82": [5.95, 5.99, 7.35], "Te83": [7.79, 8.96, 6.11], "Te84": [2.77, 12.04, 4.05], "Te85": [2.89, 9.55, 9.37], "Te86": [10.13, 6.02, 8.36], "Te87": [2.26, 3.03, 0.23], "Te88": [6.46, 3.32, 9.58], "Te89": [9.98, 2.54, 9.64], "Te90": [4.12, 3.04, 6.4], "Te91": [8.81, 1.54, 2.38], "Te92": [10.5, 1.92, 6.14], "Te93": [3.95, 7.2, 0.35], "Te94": [7.35, 7.98, 9.83], "Te95": [6.05, 7.59, 3.32], "Te96": [1.2, 8.15, 1.98], "Te97": [6.43, 12.06, 10.26], "Te98": [5.39, 10.77, 1.97], "Te99": [0.35, 2.43, 2.8], "Te100": [0.9, 8.7, 5.53], "Te101": [2.93, 0.85, 8.75], "Te102": [3.2, 5.15, 3.25], "Na103": [8.43, 5.49, 9.49]}}, "gap_in_hse06_ev": 3.94, "gap_in_r2scan_ev": 3.1, "levels": [{"charges": "+1/0", "above_valence_edge_in_hse06_ev": 2.93, "below_conduction_edge_in_hse06_ev": 1.01, "above_valence_edge_in_r2scan_ev": 2.38, "notes_on_hse06": ["Here a carrier lies mainly on the film's atoms beyond the defect's first neighbours at charge 0, in a trap that the film has anyway or that the defect made."]}], "states_in_hse06": [{"charge": "+1", "unpaired_electrons": 0, "lowest_of_the_charges_tried_at_fermi_levels": "below 2.93 eV", "formation_energy_in_r2scan_ev": -3.43, "correction_included_in_hse06_ev": 0.12, "bonds_of_the_added_Na": "O at 2.16, O at 2.24, O at 2.30, O at 2.30, O at 2.33, O at 2.39 Å", "unpaired_electrons_tried_in_either_method": [0], "starts": {"HSE06": 2, "r²SCAN": 8}, "largest_force_ev_per_angstrom": 0.024, "relaxed_positions_of_atoms_that_moved_over_0.15_angstrom": {"O1": [3.06, 4.78, 6.24], "O2": [4.06, 9.0, 10.74], "O3": [10.37, 4.42, 9.77], "O5": [5.44, 4.1, 7.46], "O7": [6.49, 3.77, 11.17], "O8": [8.49, 2.94, 3.19], "O10": [1.46, 7.08, 0.32], "O12": [11.06, 8.15, 4.31], "O13": [8.12, 9.76, 9.37], "O15": [10.86, 8.04, 7.43], "O16": [8.72, 2.97, 0.75], "O17": [9.18, 0.78, 8.24], "O19": [8.33, 5.89, 0.98], "O20": [6.99, 1.06, 10.38], "O21": [9.43, 10.99, 6.08], "O22": [9.26, 6.32, 5.02], "O23": [3.59, 6.92, 8.01], "O24": [5.47, 1.5, 7.04], "O25": [9.95, 0.0, 0.18], "O26": [1.78, 9.03, 3.99], "O28": [4.0, 11.27, 5.54], "O29": [8.2, 9.73, 4.2], "O30": [6.41, 2.14, 1.82], "O32": [3.08, 8.25, 1.84], "O33": [6.25, 5.87, 9.2], "O35": [4.74, 3.77, 3.25], "O36": [8.2, 3.13, 9.06], "O37": [-0.31, -0.29, 6.56], "O38": [5.14, 12.22, 0.61], "O39": [4.71, 6.49, 3.91], "O42": [8.96, 7.09, 9.43], "O44": [10.05, 3.99, 5.61], "O45": [3.17, 2.61, 7.92], "O46": [11.73, 6.78, 9.62], "O48": [1.26, 6.44, 2.91], "O50": [3.46, 11.15, 2.69], "O53": [4.52, 0.98, 9.68], "O54": [6.03, 11.95, 3.13], "O55": [6.83, 7.97, 7.8], "O56": [3.39, 1.38, 4.62], "O58": [2.29, 9.51, 6.63], "O60": [10.98, 2.79, 7.76], "O61": [13.3, 7.4, 5.96], "O62": [10.41, 5.82, 2.67], "O65": [7.86, 2.64, 6.21], "O67": [7.62, 11.3, 0.42], "Te69": [7.34, 3.87, 1.71], "Te71": [4.87, 1.74, 2.95], "Te73": [6.89, 1.09, 5.85], "Te77": [11.09, 6.27, 4.35], "Te78": [8.3, 4.58, 5.34], "Te80": [10.61, 11.44, 7.72], "Te84": [2.65, 12.11, 4.19], "Te86": [10.37, 6.51, 8.26], "Te88": [6.42, 2.71, 9.61], "Te89": [10.06, 2.62, 9.46], "Te91": [8.88, 1.36, 2.15], "Te94": [7.31, 8.13, 9.66], "Te96": [1.21, 8.16, 2.21], "Te97": [6.27, 11.68, 10.39], "Te98": [5.19, 10.63, 2.11], "Te102": [3.32, 5.03, 3.23], "Na103": [8.19, 5.13, 10.2]}}, {"charge": "0", "unpaired_electrons": 1, "carriers": "some trapped elsewhere in the film", "lowest_of_the_charges_tried_at_fermi_levels": "above 2.93 eV", "formation_energy_in_r2scan_ev": -1.05, "bonds_of_the_added_Na": "O at 2.20, O at 2.22, O at 2.31, O at 2.33, O at 2.35, O at 2.51 Å", "atoms_with_most_spin": [{"atom": "Te86", "spin": 0.5, "from_the_added_atom_angstrom": 3.3, "bonds": "O at 1.87, O at 1.96, O at 2.33 Å"}, {"atom": "O42", "spin": 0.11, "from_the_added_atom_angstrom": 2.2, "bonds": "Te at 1.85, Na at 2.20, Te at 2.33 Å"}], "unpaired_electrons_tried_in_either_method": [1], "starts": {"HSE06": 3, "r²SCAN": 16}, "largest_force_ev_per_angstrom": 0.026, "relaxed_positions_of_atoms_that_moved_over_0.15_angstrom": {"O1": [2.87, 4.69, 6.24], "O2": [4.02, 9.0, 10.8], "O3": [10.49, 4.45, 9.67], "O5": [5.24, 4.14, 7.57], "O7": [6.53, 3.75, 11.09], "O8": [8.49, 2.92, 3.14], "O9": [9.07, 12.53, 3.84], "O10": [1.48, 7.1, 0.32], "O11": [7.83, 5.23, 7.05], "O12": [11.11, 8.1, 4.31], "O13": [8.08, 9.84, 9.45], "O15": [11.12, 8.16, 7.37], "O16": [8.75, 2.94, 0.71], "O17": [9.25, 0.81, 8.24], "O18": [0.49, 1.8, 5.02], "O19": [8.4, 5.86, 0.92], "O20": [7.04, 1.02, 10.36], "O21": [9.43, 11.05, 6.09], "O22": [9.36, 6.3, 5.16], "O23": [3.8, 6.88, 7.81], "O24": [5.47, 1.53, 6.99], "O25": [9.93, -0.01, 0.12], "O26": [1.81, 8.98, 4.03], "O27": [10.62, 7.71, 0.82], "O28": [3.93, 11.27, 5.58], "O29": [8.2, 9.74, 4.22], "O30": [6.4, 2.15, 1.76], "O32": [3.09, 8.22, 1.88], "O33": [6.25, 5.92, 9.17], "O35": [4.75, 3.77, 3.2], "O36": [8.31, 3.12, 9.07], "O37": [-0.27, -0.31, 6.56], "O38": [5.15, 12.22, 0.61], "O39": [4.72, 6.48, 3.9], "O40": [9.7, 10.49, 2.06], "O41": [8.12, 8.65, 0.76], "O42": [8.9, 7.24, 9.45], "O44": [10.09, 3.93, 5.56], "O45": [3.09, 2.51, 7.83], "O46": [11.78, 6.87, 9.61], "O48": [1.28, 6.4, 2.91], "O50": [3.47, 11.14, 2.69], "O53": [4.54, 0.99, 9.65], "O54": [6.03, 11.96, 3.12], "O55": [6.76, 8.03, 7.77], "O58": [2.25, 9.45, 6.71], "O60": [11.06, 2.77, 7.71], "O62": [10.4, 5.76, 2.73], "O64": [6.72, 7.73, 5.22], "O65": [7.85, 2.62, 6.17], "O67": [7.59, 11.3, 0.46], "Te69": [7.37, 3.86, 1.64], "Te71": [4.88, 1.75, 2.91], "Te72": [4.29, 9.61, 6.35], "Te73": [6.87, 1.09, 5.8], "Te74": [9.18, 10.24, 0.21], "Te77": [11.15, 6.21, 4.38], "Te78": [8.34, 4.57, 5.36], "Te80": [10.63, 11.44, 7.7], "Te81": [9.1, 7.28, 1.86], "Te84": [2.64, 12.12, 4.17], "Te85": [2.77, 9.55, 9.54], "Te86": [10.63, 6.5, 8.07], "Te88": [6.52, 2.68, 9.55], "Te89": [10.17, 2.64, 9.42], "Te91": [8.88, 1.34, 2.11], "Te94": [7.29, 8.13, 9.64], "Te96": [1.23, 8.16, 2.3], "Te97": [6.29, 11.66, 10.39], "Te98": [5.2, 10.63, 2.11], "Te100": [0.82, 8.71, 5.68], "Te101": [2.92, 0.69, 8.74], "Te102": [3.31, 5.02, 3.22], "Na103": [8.3, 5.21, 10.05]}}]}